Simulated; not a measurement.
{"formula": "Bi2CuScS5", "space_group": "Cmc2_1", "property": "Bader charges", "method": {"name": "r²SCAN, with Bader's analysis of the density", "program": "our DFT code", "known_error": "In our tests on over 100 crystals, our DFT code's and VASP's mean charges of an element differed by 0.01 e in the median, and by about 0.3 e at most, in perchlorates, where our DFT code's match a calculation with all the electrons."}, "notes": ["Sites are numbered by element in the order of the structure's list, and are given only where an element's atoms differ by 0.05 e or more.", "A Bader charge is not an oxidation state: in a salt it's usually smaller, and in an alloy it also counts how the atoms share the space.", "Our own script averages the atoms' charges, and gives any maximum of the density on a bond between two like atoms of a non-metal or metalloid to those atoms.", "The values leave out spin–orbit coupling.", "The remaining notes are on the crystal's structure and ground state.", "r²SCAN puts Cu's and Ag's filled d levels too high, so such a compound's gap is typically 0.6 to 1.1 eV too narrow, and can close.", "With spin–orbit coupling a gap in r²SCAN is usually too narrow, so it needn't be nearer the real one than the gap without."], "values": {"mean_charges_e": {"Bi": 1.33, "Cu": 0.51, "Sc": 1.85, "S": -1.0}, "charges_of_unlike_sites_e": {"Bi1": 1.29, "Bi2": 1.36, "S1": -0.95, "S2": -1.08, "S3": -1.14, "S4": -0.98, "S5": -0.87}, "mean_basin_volumes_Å3": {"Bi": 24.1, "Cu": 13.3, "Sc": 10.2, "S": 27.0}}, "structure": {"cell": {"a": 3.858, "b": 18.015, "c": 11.898}, "sites": [["Bi", "4a", 0, 0.092, 0], ["Bi", "4a", 0, 0.1474, 0.4049], ["Cu", "4a", 0, 0.4264, 0.1854], ["Sc", "4a", 0, 0.1989, 0.7363], ["S", "4a", 0, 0.0593, 0.7858], ["S", "4a", 0, 0.2911, 0.389], ["S", "4a", 0, 0.3099, 0.0961], ["S", "4a", 0, 0.3462, 0.7497], ["S", "4a", 0, 0.4934, 0.0234]], "relaxed_in": "r²SCAN", "starting_structure": "a calculated one from the Alexandria database"}, "ground_state": {"method": "r²SCAN", "program": "our DFT code", "energy_above_hull_meV_per_atom": 21, "magnetic_order": "none"}, "run_times": {"this_property": ["Our DFT code, r²SCAN single point with Bader charges (18 atoms, 120 k-points): 52 s on 4 vCPUs (AMD EPYC)."]}}